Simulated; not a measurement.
{"property": "capture of carriers at a defect's level", "host": "α-Al₂O₃", "formula": "Al2O3", "space_group": "R-3c", "defect": "Ge on a site of Al next to Si on a site of Al", "symbol": "Ge_Al–Si_Al", "level": "(0/-1)", "series": ["Capture at the levels of Ge_Al–Si_Al in α-Al₂O₃", "Capture at the (0/-1) level of Ge_Al in α-Al₂O₃, alone and with a neighbouring defect", "Capture at the (0/-1) level of Si_Al in α-Al₂O₃, alone and with a neighbouring defect"], "method": "Every value is calculated by DFT, and not measured, in our plane-wave PAW DFT code. Each is under its method's name: the screened hybrid HSE06; DD-r²SCAN, which is r²SCAN with a share of 1/ε∞ = 0.322 of unscreened exact exchange; the middle-range hybrid HISS; or plain r²SCAN, whose gap is too narrow. The cell has 190 sites, on r²SCAN's lattice, with one mean-value k-point and smooth cutoffs centred on 510 eV (HSE06 and HISS) and 540 eV (DD-r²SCAN and r²SCAN). Each charge's start came from a search of many sites, shapes and spins in r²SCAN and HSE06, on an earlier build. HSE06 relaxed those starts. To find two states that a downhill path joins, one charge's structure is then given the other charge and relaxed. Each method relaxed both states at those spins, and followed each along the line through the minima, with closed shells kept unpolarised. Lower electronic states were searched for at both minima's structures, and not at the other points. The points take a looser SCF tolerance than the default, which moved a test's energy by under 0.2 meV. Where the carrier leaves its orbital on the defect, the difference of the two curves is extended as a straight line. Levels have Kumagai and Oba's correction (Phys. Rev. B 89, 195205), and count from that method's own band edges. The ions beyond the cell are added, as a second vibration that a point charge displaces, to the relaxation energies, Huang–Rhys factors, light, barriers and cross-sections. Cross-sections follow Alkauskas, Yan and Van de Walle (Phys. Rev. B 90, 075202), on each method's anharmonic curves. All take HSE06's electron–phonon coupling with the bands within 26 meV of the edge, uncorrected for the cell's charge, and a point charge's Sommerfeld factor at HSE06's harmonic mean mass. That analysis is by our own code. There is no spin–orbit coupling, dispersion term, vibrational entropy or narrowing of the gap by vibrations.", "lab_check": {"result": "This kind missed most of the marks that were set before it was compared with measurements. Only its levels passed. The figures are HSE06's, mostly for Si, Ge and GaN, and no gate oxide or silicon nitride was checked.", "levels": "Passed in HSE06 and DD-r²SCAN, and missed in the other two. 55 of 57 were found, and missed by 0.13 eV on average (10% of the gap), and by up to 0.67. DD-r²SCAN's missed by 0.13, HISS's by 0.18 and r²SCAN's by 0.28. Differences within a host missed by 0.14 eV, which is 90% of their mean size, though those over 0.2 eV had the right sign in 93% of pairs. The only three in oxides (Ga₂O₃ and ZnO) were all about 0.4 eV too shallow (34 to 71% of their depth). HSE06's gaps of GaN and AlN are 8% too narrow, and the other hybrids' 5 to 16% too wide. Oxides' gaps may be further off.", "relaxation_energies": "Missed. 20 were too large by 0.17 eV on average (53% of the measured mean), as an offset and not a factor, and the other hybrids' were larger still. In GaN about 0.07 eV of that comes from how the measured ones are defined. Changes within a host were good to 28%, and those over 0.1 eV had the right sign in 96% of pairs. Ten phonon energies were 37% too low, largely as they leave out the ions beyond the cell.", "light": "Missed. All 16 energies were too low, by 0.45 eV on average (17%; DD-r²SCAN's missed by 12% and HISS's by 11%) and by up to 1.3 in ZnO, though changes over 0.2 eV within a host all had the right sign. Ten widths in GaN were within 11% on average, but their order was unreliable.", "cross_sections": "Missed badly. 30 of 44 got a value. The 16 that release under three times their relaxation energy were off by a median factor of 10, and by up to 10⁵. The other 14 were off by a median factor of about 6,000, and by up to 10¹⁰ or more, nearly all too low, as were all 7 at attractive centres.", "barriers": "Missed. The cross-sections' own had a value for only 11, which missed by 0.02 eV on average, or as much as their size. Of the 16 classical barriers on the curves, 8 were under 0.1 eV, and the rest were 0.12 to 2.3 eV. So a high barrier or a small cross-section here doesn't show that the real capture is slow."}, "known_error": "A random sample, of 69 levels of 25 defects, was repeated in HSE06 in a cell about twice as large, at one k-point. In gaps over 2 eV the levels moved by 0.3% of the gap on average, the relaxation energies by 1.5% of their mean and the barriers by 5% of theirs. In narrower gaps those were 1.3%, 7% and 27%, the last mostly in a few cases. Cross-sections typically moved under twofold, but at worst by over 10⁵ (in Ge). By the later, fuller set of those repeats, about one in nine distances between the minima, and one in seven Huang–Rhys factors, moved by 10% or more. Searching 26 crossings in all coordinates changed their barriers by about 20% of their mean, and lowered 5 by over 0.1 eV. In a small cell, VASP's HSE06 repeated 172 sums of the two relaxation energies to 0.3% of their mean in the wider gaps, and to 0.5% in the narrower. In one more it ended in another electronic state, and was 55% higher. A barrier that rests on an extended curve is rough. Searching 61 defects again, with three times the random moves, found a lower state at 7 of their 183 stable charges (4%).", "definitions": "Q is the mass-weighted distance along the straight line from the higher charge's minimum (x = 0) to the lower's (x = 1). A charge's relaxation energy is its energy at the other's structure above its own minimum. Its phonon energy is from the cell's curvature along Q about that minimum, and its Huang–Rhys factor counts the phonons in its relaxation. A barrier on the curves is the least classical energy at which the two states meet, with the carrier at its band's edge. Tunnelling or a crossing off the line can make a real activation energy far lower, and a repulsive centre's field adds to it. Marcus's is (released − λ)²/4λ, for the mean relaxation energy λ, where the two are within twofold. A capture is inverted if it releases more than the final charge's relaxation energy. Light's energies are vertical ones, between the level and that band's edge. They're given where they lie in the gap and both charges keep the carrier on the defect, and don't show that it glows. A width is at half height, for a Gaussian. It takes one vibration along the line for all those in the cell, and so is narrower than they would give wherever soft and stiff ones both take part. A cross-section is for direct capture by many phonons alone, into one final structure, and is the coefficient over √(3kT/m), with the density-of-states mass. It leaves out capture through excited or hydrogen-like states, other vibrations, Auger capture and light, so a real one can be far larger. The carrier is taken to be in its band, though many oxides trap holes by themselves. A host's atom between the sites, with an empty site beside it, has sometimes just swung aside by about 1 Å, with its bonds whole. A small v is a vacancy.", "notes_with_values_in_HSE06_unless_they_name_another_method": ["Some of these results are doubtful; see the notes after them."], "band_gap_eV": {"HSE06": 8.11, "DD-r²SCAN": 10.15, "HISS": 9.45, "r²SCAN": 7.15}, "level_above_valence_band_eV": {"HSE06": 7.17, "DD-r²SCAN": 8.12, "HISS": 7.8, "r²SCAN": 6.33}, "distance_between_the_minima_u½Å": {"HSE06": 4.07, "DD-r²SCAN": 4.0, "HISS": 3.98, "r²SCAN": 4.07}, "longest_move_of_an_atom_Å": {"HSE06": 0.43, "DD-r²SCAN": 0.42, "HISS": 0.42, "r²SCAN": 0.43}, "part_of_each_relaxation_energy_from_ions_beyond_the_cell_eV": 0.39, "states": [{"charge": 0, "net_spin_μB": 0, "structure_in_HSE06": "One Ge lies 0.38 Å from a 6-fold site of Al, with 6 O at 2.04 to 2.37 Å. One Si lies on a 6-fold site of Al, with 6 O at 1.82 Å. Those two atoms are 2.92 Å apart.", "relaxation_energy_eV": {"HSE06": 1.65, "DD-r²SCAN": 1.69, "HISS": 1.7, "r²SCAN": 1.64}, "phonon_energy_meV": {"HSE06": 28, "DD-r²SCAN": 29, "HISS": 29, "r²SCAN": 28}, "Huang_Rhys_factor": {"HSE06": 48.0, "DD-r²SCAN": 48.0, "HISS": 48.0, "r²SCAN": 47.0}}, {"charge": -1, "net_spin_μB": 1, "structure_in_HSE06": "One Ge lies 0.82 Å from a 6-fold site of Al, with 3 O at 2.04 Å. One Si lies on a 6-fold site of Al, with 6 O at 1.77 to 1.87 Å. Those two atoms are 3.29 Å apart.", "relaxation_is_a_rough_one_from_an_extended_curve_in": "HSE06 and r²SCAN", "relaxation_energy_eV": {"HSE06": 1.79, "DD-r²SCAN": 1.93, "HISS": 1.93, "r²SCAN": 1.71}, "phonon_energy_meV": {"HSE06": 26, "DD-r²SCAN": 27, "HISS": 28, "r²SCAN": 26}, "Huang_Rhys_factor": {"HSE06": 57.0, "DD-r²SCAN": 60.0, "HISS": 59.0, "r²SCAN": 54.0}}], "electron_capture": {"reaction": "Ge_Al–Si_Al(0) + e⁻ → Ge_Al–Si_Al(-1)", "centre": "neutral", "energy_released_eV": {"HSE06": 0.95, "DD-r²SCAN": 2.03, "HISS": 1.64, "r²SCAN": 0.82}, "barrier_rests_on_an_extended_curve_in": "DD-r²SCAN", "barrier_on_the_curves_eV": {"DD-r²SCAN": 0.0, "HISS": 0.01}, "Marcus's_barrier_eV": {"HSE06": 0.09, "DD-r²SCAN": 0.01, "HISS": 0.0, "r²SCAN": 0.11}, "emitted_light_eV": {"DD-r²SCAN": 0.1}, "absorbed_light_that_frees_the_carrier_eV": {"HSE06": 2.59, "DD-r²SCAN": 3.72, "HISS": 3.34, "r²SCAN": 2.46}, "direct_multiphonon_cross_section_at_300_K_cm²": {"HSE06": 7.6e-18, "DD-r²SCAN": 2.6e-16, "HISS": 1.8e-16, "r²SCAN": 3.3e-18}, "its_range_among_the_hybrids_in_decades": 1.5, "in_HSE06": {"coupling_eV_per_u½Å": 0.0043, "coupling_taken_at": "Ge_Al–Si_Al(-1)", "Sommerfeld_factor_at_300_K": 1.0, "coefficient_at_300_K_cm³_per_s": 1.4e-10, "cross_section_cm²": {"150 K": 2.9e-18, "450 K": 1.2e-17}, "its_activation_energy_near_300_K_eV": 0.03}}, "hole_capture": {"reaction": "Ge_Al–Si_Al(-1) + h⁺ → Ge_Al–Si_Al(0)", "centre": "attractive", "energy_released_eV": {"HSE06": 7.17, "DD-r²SCAN": 8.12, "HISS": 7.8, "r²SCAN": 6.33}, "barrier_on_the_curves_eV": {"HSE06": "over 2.5", "DD-r²SCAN": "over 2.5", "HISS": "over 2.5", "r²SCAN": "over 2.5"}, "Marcus's_barrier_eV": {"HSE06": "over 2.5", "DD-r²SCAN": "over 2.5", "HISS": "over 2.5", "r²SCAN": "over 2.5"}, "emitted_light_eV": {"HSE06": 5.52, "DD-r²SCAN": 6.43, "HISS": 6.1, "r²SCAN": 4.7}, "its_width_at_0_K_eV": {"HSE06": 0.61, "DD-r²SCAN": 0.62, "HISS": 0.62, "r²SCAN": 0.6}, "absorbed_light_that_frees_the_carrier_eV": {"DD-r²SCAN": 10.05}, "doubts_on_the_cross_section": "In HSE06 the capture releases over three times its relaxation energy, where one vibration gives far too little, and other routes usually take over. An attractive centre often captures much faster through its hydrogen-like states.", "direct_multiphonon_cross_section_at_300_K_cm²": {"HSE06": "under 1e-24", "DD-r²SCAN": "under 1e-24", "HISS": "under 1e-24", "r²SCAN": "under 1e-24"}, "in_HSE06": {"coupling_eV_per_u½Å": 0.023, "coupling_taken_at": "Ge_Al–Si_Al(-1)", "Sommerfeld_factor_at_300_K": 15.0}}, "agreement_between_methods": {"the_level_lies": {"in the gap's upper half": "HSE06, DD-r²SCAN, HISS and r²SCAN"}, "the_lower_barrier_on_the_curves_is": {"the electron's": "HSE06, DD-r²SCAN, HISS and r²SCAN"}, "the_electron's_capture_is": {"not inverted": "HSE06, HISS and r²SCAN", "inverted": "DD-r²SCAN"}, "the_hole's_capture_is": {"inverted": "HSE06, DD-r²SCAN, HISS and r²SCAN"}, "range_of_λ_among_the_hybrids_as_percent_of_its_mean": 5}, "atoms_in_HSE06": {"orbital_that_takes_the_carrier": "By Löwdin's projections at x = 0.5 and one k-point, which can make like atoms differ, it has 68% on Ge1 (mostly p), and 1% on the half of the atoms that is furthest from the defect.", "bonds_and_near_distances_that_change_most_Å_from_0_to_-1": ["Al4–O14 1.974 → 2.067", "Al4–O16 1.974 → 2.067", "Al4–O15 1.974 → 2.067", "Al1–O11 2.025 → 2.116", "O12–Al2 2.025 → 2.116", "Al3–O13 2.025 → 2.116"], "columns": "atom | place at x = 0, in Å from the defect's middle | move to x = 1, in Å | moments at x = 0 and 1, in μB | Bader charges likewise", "nearest_atoms": ["Ge1 | 0.00 0.00 1.46 | 0.00 0.00 0.43 | 0.00 0.51 | 1.43 0.79", "Si1 | 0.00 0.00 -1.46 | 0.00 0.00 0.06 | 0.00 0.01 | 3.30 3.30", "O1 | -0.86 1.30 -2.39 | -0.01 0.01 -0.02 | 0.00 0.00 | -1.71 -1.70", "O2 | 1.56 0.10 -2.39 | 0.01 0.01 -0.02 | 0.00 0.00 | -1.71 -1.70", "O3 | -0.69 -1.40 -2.39 | 0.00 -0.01 -0.02 | 0.00 0.00 | -1.71 -1.70", "O4 | -1.48 -0.04 -0.40 | -0.02 0.01 -0.05 | 0.00 0.03 | -1.67 -1.70", "O5 | 0.70 1.30 -0.40 | 0.01 0.01 -0.05 | 0.00 0.03 | -1.67 -1.70", "O6 | 0.77 -1.26 -0.40 | 0.00 -0.02 -0.05 | 0.00 0.03 | -1.67 -1.70", "O7 | 1.98 -0.12 1.95 | 0.06 0.01 -0.02 | 0.00 0.02 | -1.66 -1.67", "O8 | -1.09 -1.65 1.95 | -0.02 -0.05 -0.02 | 0.00 0.02 | -1.66 -1.67", "O9 | -0.89 1.77 1.95 | -0.04 0.05 -0.02 | 0.00 0.02 | -1.66 -1.67", "Al1 | 2.40 -1.36 0.57 | -0.07 0.03 -0.03 | 0.00 0.01 | 2.59 2.59", "Al2 | -2.38 -1.40 0.57 | 0.06 0.04 -0.03 | 0.00 0.01 | 2.59 2.59", "Al3 | -0.02 2.76 0.57 | 0.01 -0.07 -0.03 | 0.00 0.01 | 2.59 2.59", "O10 | 0.92 1.37 4.04 | 0.04 0.09 0.05 | 0.00 0.04 | -1.72 -1.74", "Al4 | 0.00 0.00 4.91 | 0.00 0.00 -0.15 | 0.00 0.07 | 2.59 2.57", "O11 | 3.92 -1.44 1.90 | 0.02 -0.01 0.01 | 0.00 0.00 | -1.72 -1.72", "O12 | -3.21 -2.68 1.90 | -0.02 -0.01 0.01 | 0.00 0.00 | -1.72 -1.72", "O13 | -0.72 4.12 1.90 | 0.00 0.02 0.01 | 0.00 0.00 | -1.72 -1.72", "O14 | -0.73 -1.26 6.24 | -0.01 0.00 -0.02 | 0.00 0.00 | -1.73 -1.72", "O15 | -0.72 1.26 6.24 | 0.00 0.01 -0.02 | 0.00 0.00 | -1.73 -1.72", "O16 | 1.46 0.00 6.24 | 0.01 -0.01 -0.02 | 0.00 0.00 | -1.73 -1.72"]}, "curves_in_HSE06": {"columns": "x | Q in u½Å | the cell's energy in eV above its own minimum, of Ge_Al–Si_Al(0) | of Ge_Al–Si_Al(-1). Brackets mark a point that the curve leaves out, as one charge's electrons are changing their state there or before it, and a dash one that wasn't obtained.", "points": ["-1.13 | -4.60 | 2.628 | –", "-0.86 | -3.49 | 1.423 | –", "-0.58 | -2.37 | 0.622 | –", "-0.31 | -1.26 | 0.164 | (1.585)", "0.00 | 0.00 | 0.000 | (1.303)", "0.25 | 1.02 | 0.094 | 0.783", "0.50 | 2.03 | 0.354 | 0.343", "0.75 | 3.05 | 0.748 | 0.085", "1.00 | 4.07 | 1.252 | 0.000", "1.32 | 5.37 | 2.051 | 0.145", "1.65 | 6.70 | 3.090 | 0.632", "1.94 | 7.88 | 4.318 | 1.448", "2.20 | 8.97 | 5.864 | 2.664"]}, "host_crystal": {"primitive_cell_Å": ["-4.7596 0.0000 0.0000", "2.3798 -4.1219 0.0000", "-2.3798 1.3740 4.3321"], "supercell_matrix": [[-2, -3, -1], [0, 2, -1], [3, 0, -1]], "nearest_image_Å": 12.7, "means_over_directions_in_r²SCAN": {"optical_permittivity": 3.1, "static_permittivity": 10.1, "mean_longitudinal_optical_phonon_meV": 108}, "masses_of_one_band_and_valley_in_HSE06": {"electron": {"density_of_states": 0.38, "harmonic_mean": 0.38}, "hole": {"density_of_states": 2.1, "harmonic_mean": 0.9}}}, "notes_on_the_results": {"notes_with_values_in_HSE06_unless_they_name_another_method": ["Ge_Al–Si_Al(-1) is never the lowest charge (a negative U), by at least 0.53 eV: 0 and -2 are equal at 6.63 eV from the valence band's edge."]}, "run_times": ["HSE06 relaxation and search for lower electronic states in our DFT code, 3 runs (190 atoms): 20 to 22 s each on one H100.", "HSE06 in our DFT code: both charges' relaxations, the points of both curves, and the searches for lower electronic states (190 atoms): 144 s on one H100.", "HSE06 relaxation of the perfect supercell, and band edges in the primitive cell, in our DFT code (190 atoms): 22 s on one H200.", "HSE06 electron–phonon couplings with the band edges in our DFT code (190 atoms): 108 s on one H100.", "DD-r²SCAN in our DFT code: both charges' relaxations, the points of both curves, and the searches for lower electronic states (190 atoms): 169 s on one H100.", "DD-r²SCAN relaxation of the perfect supercell, and band edges in the primitive cell, in our DFT code (190 atoms): 14 s on one H200.", "HISS in our DFT code: both charges' relaxations, the points of both curves, and the searches for lower electronic states (190 atoms): 171 s on one H100.", "HISS relaxation of the perfect supercell, and band edges in the primitive cell, in our DFT code (190 atoms): 28 s on one H200.", "r²SCAN in our DFT code: both charges' relaxations, the points of both curves, and the searches for lower electronic states (190 atoms): 492 s on 32 vCPUs (Intel Xeon 6975P-C).", "r²SCAN relaxation of the perfect supercell, and band edges in the primitive cell, in our DFT code (190 atoms): 12 s on 32 vCPUs (AMD EPYC)."]}